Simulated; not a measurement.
{"subject": "Segregation of As in place of Si to the Σ5 (210)[001] symmetric tilt boundary of NiSi2 (fluorite)", "series": ["Guests in place of Si at the Σ5 (210)[001] symmetric tilt boundary of NiSi2 (fluorite), in which the guest changes", "As in place of Si at the grain boundaries of NiSi2 (fluorite), in which the boundary changes"], "method": "Plane-wave PAW r²SCAN, at a cutoff of 480 eV, with no spin–orbit coupling, zero-point energy or entropy. The periodic cell has 252 sites and one guest for every 1.30 nm² of the boundary, 10.8 Å from its images. Its size is fixed, and its second boundary, whose atoms are held, is 12.9 Å away. The learned potential PET-MAD proposed forms at the boundary from 115 starts. r²SCAN relaxed 7 of those forms, mostly the likeliest to be lowest. The perfect crystal, in a cell of 96 sites, was searched likewise. Throughout, the perfect crystal included, the guest replaces one Si atom. It may prefer another sort of site, which isn't compared here. A guest beside a vacancy wasn't tried, and a large one may lie lower there. Relaxations ran to 0.015 eV/Å, looser than the program's default, on 3 k-points with a Gaussian smearing of 0.25 eV. Each energy is a single point on 19 k-points, at a smearing of 0.15 eV, with a search for lower electronic states, extrapolated to no smearing. In those the program solves a few k-points and interpolates to the rest, which isn't its default, and the search's trials take a coarser mesh. The other cells' meshes are about as dense. The other methods are such single points on r²SCAN's lowest structures, scaled to their own volume of NiSi2: PBEsol (360 eV, lengths × 1.0007) and RPBE (360 eV, lengths × 1.0174). Neighbours are an element's atoms up to 1.25 times as far as its nearest. A segregation energy is a form's energy less that of the guest's lowest form in the perfect crystal, so a negative one means that the boundary binds it. Whether the guest would dissolve or precipitate isn't tested.", "known_errors": "In our tests on 6 cases in conducting compounds, twice the area moved the lowest segregation energy by 0.03 eV on average (3% of the mean size, and at most 0.05 eV), and the change in the work of separation by 0.02 eV on average (2% of the mean size, and at most 0.03 eV). Harder searches on other potentials found a form over 0.05 eV lower, in the bulk or at the boundary, in 1 of 20 random cases, and on the faces in 1 of 20. The wider cells were of NiAl, RuAl and TiN, the searches were in those, ZrN and TaN, and neither had a silicide or an antisite. ", "lab_check": "Too few measurements could be compared to pass or fail our segregation energies in conducting compounds. Against the only one, a loosely measured free energy in NiAl, r²SCAN bound the guest too strongly, by 438% of the measured size.", "clean_boundary": {"method": "r²SCAN", "crystal": "fluorite", "sigma": 5, "disorientation_deg": 36.87, "energy_J_m2": 0.953, "excess_volume_A": 0.22, "roomiest_hole_radius_A": 2.45, "roomiest_hole_radius_in_the_bulk_A": 2.33, "repeat_in_coincidence_cells": 2, "found_by": "A search of 6,243 trials on interatomic potentials, ranked by the learned PET-MAD, varied the grains' slide, the boundary's number of atoms and its repeat, at the crystal's composition. r²SCAN relaxed the lowest candidates, and this is the lowest of those that ended soundly, or the simplest that ties with it. Another form lies within 3% of its energy."}, "in_the_perfect_crystal": [{"form": "in place of Si", "r²SCAN": {"site_without_the_guest": {"neighbours": "4 Ni at a mean 2.33 Å and 6 Si at a mean 2.69 Å", "Voronoi_volume_A3": 14.0}, "guest_to_neighbours_A": {"Ni": [2.41, 2.41, 2.41, 2.41], "Si": [2.75, 2.75, 2.75, 2.75, 2.75, 2.75]}, "guest_Voronoi_volume_A3": 15.2, "largest_move_of_the_host_A": 0.08, "guest_Bader_charge_e": -0.15}}], "at_the_boundary": [{"form": "in place of Si, 0.5 Å from the plane (the roomiest site)", "such_places_per_nm2": 1.54, "r²SCAN": {"site_without_the_guest": {"neighbours": "1 Ni at a mean 2.24 Å and 4 Si at a mean 2.42 Å", "Voronoi_volume_A3": 16.6}, "guest_to_neighbours_A": {"Ni": [2.34], "Si": [2.4, 2.43, 2.47, 2.54]}, "guest_Voronoi_volume_A3": 17.5, "largest_move_of_the_host_A": 0.1, "guest_Bader_charge_e": -0.73, "segregation_energy_eV": -0.7}}, {"form": "in place of Si, 1.0 Å from the plane", "such_places_per_nm2": 1.54, "r²SCAN": {"site_without_the_guest": {"neighbours": "3 Ni at a mean 2.36 Å and 4 Si at a mean 2.53 Å", "Voronoi_volume_A3": 15.1}, "guest_to_neighbours_A": {"Ni": [2.41, 2.42, 2.6], "Si": [2.42, 2.44, 2.8, 2.9]}, "guest_Voronoi_volume_A3": 16.6, "largest_move_of_the_host_A": 0.37, "guest_Bader_charge_e": -0.47, "segregation_energy_eV": -0.63}}, {"form": "in place of Si, 1.9 Å from the plane", "such_places_per_nm2": 1.54, "r²SCAN": {"site_without_the_guest": {"neighbours": "4 Ni at a mean 2.41 Å and 6 Si at a mean 2.69 Å", "Voronoi_volume_A3": 14.2}, "guest_off_that_site_A": 0.38, "guest_to_neighbours_A": {"Ni": [2.4, 2.41, 2.63, 2.64], "Si": [2.59, 2.78, 2.87, 2.91, 3.14, 3.21]}, "guest_Voronoi_volume_A3": 17.4, "largest_move_of_the_host_A": 2.26, "guest_Bader_charge_e": -0.16, "segregation_energy_eV": -0.56}}, {"form": "in place of Si, 0.9 Å from the plane", "such_places_per_nm2": 1.54, "r²SCAN": {"site_without_the_guest": {"neighbours": "4 Ni at a mean 2.34 Å and 4 Si at a mean 2.70 Å", "Voronoi_volume_A3": 15.2}, "guest_to_neighbours_A": {"Ni": [2.31, 2.41, 2.42, 2.46], "Si": [2.55, 2.6, 2.84, 3.14]}, "guest_Voronoi_volume_A3": 16.2, "largest_move_of_the_host_A": 0.22, "guest_Bader_charge_e": -0.29, "segregation_energy_eV": -0.52}}, {"form": "in place of Si, 1.9 Å from the plane", "such_places_per_nm2": 1.54, "r²SCAN": {"site_without_the_guest": {"neighbours": "4 Ni at a mean 2.44 Å and 5 Si at a mean 2.70 Å", "Voronoi_volume_A3": 15.3}, "guest_to_neighbours_A": {"Ni": [2.38, 2.42, 2.5, 2.81], "Si": [2.56, 2.68, 2.8, 2.91, 3.05, 3.19, 3.2]}, "guest_Voronoi_volume_A3": 16.5, "largest_move_of_the_host_A": 0.22, "guest_Bader_charge_e": -0.17, "segregation_energy_eV": -0.49}}, {"form": "in place of Si, 1.3 Å from the plane", "such_places_per_nm2": 1.54, "r²SCAN": {"site_without_the_guest": {"neighbours": "3 Ni at a mean 2.35 Å and 5 Si at a mean 2.61 Å", "Voronoi_volume_A3": 14.7}, "guest_to_neighbours_A": {"Ni": [2.42, 2.48, 2.49], "Si": [2.44, 2.57, 2.74, 2.91]}, "guest_Voronoi_volume_A3": 16.4, "largest_move_of_the_host_A": 0.55, "guest_Bader_charge_e": -0.4, "segregation_energy_eV": -0.45}}, {"form": "in place of Si, 3.3 Å from the plane (the tightest site)", "such_places_per_nm2": 1.54, "r²SCAN": {"site_without_the_guest": {"neighbours": "4 Ni at a mean 2.31 Å and 6 Si at a mean 2.69 Å", "Voronoi_volume_A3": 13.8}, "guest_to_neighbours_A": {"Ni": [2.29, 2.39, 2.4, 2.41], "Si": [2.63, 2.71, 2.72, 2.78, 2.83, 2.88]}, "guest_Voronoi_volume_A3": 14.8, "largest_move_of_the_host_A": 0.08, "guest_Bader_charge_e": -0.16, "segregation_energy_eV": 0.12}}], "lowest_form": {"segregation_energy_eV": {"r²SCAN": -0.7, "PBEsol": -0.56, "RPBE": -0.52}, "agreement": "The methods agree on the sign. In r²SCAN, PBEsol and RPBE the boundary binds the guest. They span 0.18 eV, or 26% of the largest."}, "cohesion": {"method": "The cell is parted at the weakest cut that was found for the clean boundary (others may be as weak) by 13 Å of vacuum, with a dipole correction, and relaxed. The change in the work of separation is the guest's energy on the faces less that in its lowest form at the boundary (Rice and Wang's measure), so a positive one strengthens it and a negative one embrittles it. This is ideal brittle parting, with no plasticity, and it matters only as far as the guest gathers there. r²SCAN relaxed 6 of the potential's forms on the faces.", "lab_check": "Too few measurements could be compared to pass or fail our changes to cohesion in conducting compounds. r²SCAN had the right sign for 0 of 2 guests that mechanical tests find to strengthen NiAl's boundaries, or for 2 of 2 with the guest left where the cut finds it. No other compound was checked.", "with_the_guest_in_its_lowest_form_on_or_just_under_either_face": {"form": "in place of Si, in the outermost plane of a face that ends in Si", "r²SCAN": {"site_without_the_guest": {"neighbours": "2 Ni at a mean 2.29 Å and 2 Si at a mean 2.42 Å"}, "guest_to_neighbours_A": {"Ni": [2.37, 2.38], "Si": [2.41, 2.54]}, "largest_move_of_the_host_A": 0.09, "guest_Bader_charge_e": -0.35, "change_in_work_function_eV": -0.01, "segregation_energy_eV": -1.79}, "change_in_work_of_separation_eV_per_guest": {"r²SCAN": -1.1, "PBEsol": -0.98, "RPBE": -1.0}, "at_this_coverage": {"r²SCAN": {"J_m2": -0.14, "percent_of_the_clean_work": -6.4}}, "agreement": "The methods agree on the sign. In r²SCAN, PBEsol and RPBE it lowers the work of separation of the boundary. They span 0.12 eV, or 11% of the largest."}, "with_the_guest_left_where_that_cut_finds_it": {"form": "in place of Si, 0.8 Å beneath the outermost plane of a face that ends in Si, though open to the vacuum", "r²SCAN": {"site_without_the_guest": {"neighbours": "3 Ni at a mean 2.38 Å and 4 Si at a mean 2.66 Å"}, "guest_to_neighbours_A": {"Ni": [2.44, 2.45, 2.5], "Si": [2.56, 2.75, 2.94, 3.02]}, "largest_move_of_the_host_A": 0.2, "guest_Bader_charge_e": -0.19, "change_in_work_function_eV": -0.05, "segregation_energy_eV": -1.14}, "change_in_work_of_separation_eV_per_guest": {"r²SCAN": -0.44, "PBEsol": -0.42, "RPBE": -0.43}, "at_this_coverage": {"r²SCAN": {"J_m2": -0.05, "percent_of_the_clean_work": -2.6}}, "agreement": "The methods agree on the sign. In r²SCAN, PBEsol and RPBE it lowers the work of this parting, which isn't the easiest. They span 0.02 eV, or 5% of the largest."}}, "structure": {"about": "The lowest form at the boundary, relaxed in r²SCAN, in Å, from the guest outwards. The boundary is normal to z.", "cell": [[10.772, 0.0, 0.0], [5.386, 12.044, 0.0], [0.0, 0.0, 25.739]], "atoms": "As 0.00 0.00 0.00; Ni 0.10 0.79 -2.20; Si 1.63 0.37 1.73; Si -1.61 0.41 1.77; Si -1.32 -2.02 0.53; Si 1.45 -2.01 0.52; Si -1.30 2.55 -1.54; Si -1.30 -0.96 -2.85; Si 1.50 2.50 -1.54; Si 1.46 -1.00 -2.85; Ni -2.73 -1.66 -1.22; Ni -2.64 2.16 0.49; Ni 2.86 -1.68 -1.21; Ni 0.07 0.89 3.42; Ni 2.92 2.03 0.80; Ni -2.52 -1.66 2.40; Si -3.81 0.33 -0.51; Ni 0.06 -3.85 0.50; Si -1.23 -3.40 -1.59; Si 3.90 0.30 -0.62; Ni 2.83 -1.53 2.33; Si -1.29 2.69 2.71; Si 1.39 -3.50 -1.54; Si 1.47 2.66 2.76; Si -1.31 4.08 0.51; Ni -3.95 0.32 1.76; Si 1.58 4.01 0.56; Si -1.24 -0.93 4.10; Si -1.26 1.42 -3.96; Si 1.42 -0.91 4.06; Ni 0.08 -2.81 -3.40; Si 1.41 1.39 -3.99; Si -4.04 -1.83 0.68; Ni 0.17 4.36 -1.20; Si 1.40 -3.35 2.73; Si -1.22 -3.54 2.71; Si 4.42 0.27 1.67; Si 4.27 -2.02 0.56; Si -3.94 2.62 -1.57; Si 4.03 2.59 -1.55; Si -4.00 -0.96 -2.92; Ni 0.13 4.50 2.32; Si 4.14 -1.00 -2.93; Ni 0.11 -2.77 4.55; Ni -2.62 3.22 -3.39; Si -3.92 2.49 2.70; Ni -2.62 -0.32 -4.70; Ni 2.77 3.19 -3.44; Ni 2.79 -0.36 -4.72; Si -4.06 -3.44 -1.57; Si -1.26 1.49 5.24; Si 1.38 1.51 5.25; Si 4.12 2.65 2.82; Si -3.96 -0.90 4.02; Si -1.27 -2.16 -5.19; Si 1.41 -2.17 -5.20; Si -1.12 -5.69 -0.51; Si -3.97 1.45 -4.03; Si 4.04 4.19 0.68; Si 4.09 -0.92 4.15; Si -1.24 5.03 -2.83; Si -3.96 -3.38 2.83; Ni 5.46 0.83 -2.22; Si 4.13 1.44 -4.04; Si 1.44 5.02 -2.92; Si 1.14 -5.63 1.70; Ni -1.24 -5.70 1.76; Ni 0.06 2.03 -5.78; Ni -2.58 3.25 4.54; Ni -2.62 -5.19 -2.23; Si -1.28 -4.57 -4.04; Si 1.44 -4.60 -3.98; Ni 2.74 3.28 4.60; Ni 2.79 -5.24 -2.21; Ni -2.61 -0.29 5.89; Ni 2.70 -0.28 5.91; Ni 5.38 0.88 3.63; Si 2.68 -5.98 -0.09; Ni -5.17 -3.97 0.82; Si -1.28 3.85 -5.19; Si -1.30 0.29 -6.48; Si 1.43 3.83 -5.22; Si 1.42 0.26 -6.47; Si -1.27 5.11 4.05; Si 1.39 5.11 4.14; Ni 2.76 -5.14 3.42; Si -3.96 1.52 5.28; Ni -2.70 -5.14 3.63; Si -1.26 -2.12 6.40; Si 4.07 1.52 5.31; Si -3.95 -2.17 -5.21; Si 1.39 -2.13 6.41; Ni -5.32 -2.83 -3.45; Si 4.12 -2.19 -5.23; Ni 5.36 4.37 -1.21; Si -3.69 -5.74 1.68; Si -1.27 -4.51 5.28; Si 1.43 -4.53 5.24; Si -4.17 -5.71 -0.62; Si 4.09 5.06 -2.91; Ni 0.05 -1.54 -6.98; Si -3.95 -4.59 -4.04; Ni 0.05 2.13 7.05; Ni 0.09 5.66 -4.71; Ni 5.57 4.36 2.39; Ni -2.61 -3.96 -5.83; Ni 2.75 -3.98 -5.80; Ni -5.34 -2.75 4.61; Si -3.95 0.30 -6.47; Si -1.31 3.90 6.41; Si -6.58 -3.55 -1.54; Si 1.39 3.92 6.41; Si 4.13 0.28 -6.46; Si 4.13 3.85 -5.20; Si 4.13 5.13 4.00; Si 1.38 0.34 7.68; Si -1.30 0.33 7.70; Si -3.98 -2.09 6.41; Si 4.08 -2.11 6.42; Si -6.60 -3.38 2.77; Si 6.82 4.07 0.52; Si -4.01 -4.50 5.31; Si 1.44 2.67 -7.56; Si -1.29 2.68 -7.59; Ni 0.01 5.74 5.91; Ni 5.47 2.07 -5.83; Ni 0.05 -1.50 8.18; Si 1.40 -3.35 -7.60; Si -1.30 -3.32 -7.64; Ni -2.62 -3.87 7.08; Ni 2.74 -3.90 7.05; Si 4.10 3.93 6.40; Si -3.97 0.35 7.68; Si 4.09 0.37 7.65; Ni -2.64 4.48 -6.98; Si -1.26 -5.72 -6.47; Ni 2.82 4.48 -6.97; Si 1.39 -5.73 -6.48; Ni 2.78 0.92 -8.27; Si -6.52 -5.65 1.66; Ni -2.67 0.94 -8.32; Ni -5.26 -1.54 -6.97; Si -1.31 -0.89 -8.78; Si 6.79 5.07 -2.83; Si 1.39 -0.93 -8.87; Si -3.99 2.70 -7.64; Si -6.67 -4.63 -4.01; Si 4.14 2.68 -7.63; Ni 5.46 5.69 -4.70; Ni 5.46 2.16 7.07; Si -3.94 -3.34 -7.64; Si -1.29 2.74 8.85; Si 1.39 2.76 8.84; Si 6.81 3.86 -5.18; Si 6.83 5.09 4.10; Si -3.95 -5.75 -6.46; Si 1.41 -3.28 8.85; Si -1.31 -3.25 8.91; Si -6.70 -4.51 5.24; Si -1.28 -5.68 7.68; Si 1.39 -5.69 7.70; Si 4.13 -0.91 -8.73; Ni -2.64 4.52 8.18; Si -3.98 -0.92 -8.82; Ni 2.74 4.55 8.16; Ni 0.03 -5.08 -8.33; Ni 0.14 3.31 -9.24; Ni -5.34 -1.47 8.16; Ni 5.47 5.74 5.89; Ni 2.75 1.00 9.44; Ni -2.64 0.98 9.49; Ni 2.83 -2.71 -9.25; Si 1.43 -0.87 9.96; Si 6.82 3.90 6.39; Si -4.01 2.77 8.90; Si -1.28 -0.87 10.05; Si 4.11 2.80 8.87; Ni -2.62 -2.72 -9.45; Si 1.44 5.11 -8.73; Si -3.97 -3.22 8.87; Si 1.40 1.55 -10.04; Si -1.30 5.09 -8.87; Si -3.99 -5.66 7.65; Si -1.34 1.72 -10.18; Ni -0.05 -0.16 -10.47; Si -6.63 -3.35 -7.57; Ni 0.05 -5.04 9.49; Si 4.08 -0.83 9.95; Si -4.01 -0.84 10.04; Si -6.66 -5.76 -6.47; Si 4.10 5.10 -8.82; Si 4.05 1.55 -10.11; Si -3.96 1.52 -10.16; Ni -5.30 -5.11 -8.27; Si 1.35 -4.31 -10.18; Ni 0.06 3.37 10.65; Si -1.26 -4.50 -10.16; Si -1.27 5.15 9.96; Si 1.38 5.20 9.95; Ni -2.67 -2.61 10.67; Ni 2.75 -2.66 10.65; Ni 1.38 -2.14 -11.10; Ni 5.46 3.31 -9.45; Si -1.00 -2.21 -11.17; Si -1.33 1.58 11.30; Si 1.50 1.61 11.32; Si -6.69 -3.26 8.83; Si -6.69 -5.68 7.68; Ni 0.16 -0.17 11.66; Si -4.03 -4.47 -10.11; Ni -1.32 3.88 -11.10; Ni -5.38 -0.30 -10.55; Si 1.14 3.91 -11.18; Ni -5.33 -5.02 9.44; Si 3.84 -2.11 -11.18; Si 4.07 5.18 10.04; Si -3.96 1.67 11.34; Si -4.12 -2.20 -11.20; Si 4.02 1.72 11.35; Si 6.77 5.13 -8.78; Si -1.27 -4.35 11.34; Si 1.36 -4.45 11.30; Si 1.48 0.01 -12.19; Ni 2.70 5.73 -10.55; Ni -2.74 5.86 -10.47; Si -1.31 0.13 -12.34; Ni 5.41 3.41 10.67; Si 3.95 3.83 -11.20; Ni 2.61 2.16 -12.06; Si 1.25 -2.15 12.36; Si -4.06 -4.30 11.35; Ni -2.62 2.04 -12.38; Si -6.68 -4.47 -10.04; Ni -5.42 -0.15 11.67; Si 3.94 0.19 -12.30; Si 1.60 3.89 12.25; Si -3.94 0.12 -12.36; Ni 0.07 -3.98 -12.38; Si -1.44 3.87 12.36; Si 4.30 -2.13 12.25; Si -2.55 -1.86 12.78; Si 6.80 5.15 10.05; Ni -2.53 5.85 11.66; Ni 2.65 5.87 11.67; Si 1.39 -5.89 -12.34; Si -1.25 -5.90 -12.36; Si 7.08 3.81 -11.17; Ni -5.47 -3.87 -12.06; Si -6.58 -4.41 11.32; Si -4.14 -5.83 -12.30; Si 5.52 4.16 12.78; Si -6.60 -6.02 -12.19"}, "run_times": ["relaxations with the learned potential PET-MAD, which propose the guest's sites, 3 runs (96 to 252 atoms): 118 to 1,652 s each on 16 vCPUs (AMD EPYC, Intel Xeon).", "r²SCAN relaxation, 2 runs (96 atoms): 52 to 102 s each on 8 vCPUs (AMD EPYC, Intel Xeon).", "r²SCAN single point, with a search for lower electronic states, in the DFT code, 2 runs (96 atoms): 416 to 454 s each on 8 vCPUs (AMD EPYC).", "PBEsol stresses of the perfect crystal, for its lattice, in the DFT code (3 atoms): 6 s on 16 vCPUs (AMD EPYC).", "PBEsol single point, with a search for lower electronic states, in the DFT code, 2 runs (96 atoms): 155 to 158 s each on 8 vCPUs (AMD EPYC).", "RPBE stresses of the perfect crystal, for its lattice, in the DFT code (3 atoms): 6 s on 16 vCPUs (AMD EPYC).", "RPBE single point, with a search for lower electronic states, in the DFT code, 2 runs (96 atoms): 176 to 210 s each on 8 vCPUs (AMD EPYC).", "r²SCAN relaxation, 6 runs (252 atoms): 13 to 19 s each on one H200.", "r²SCAN relaxation, 14 runs (252 atoms): 162 to 670 s each on 16 vCPUs (AMD EPYC, Intel Xeon).", "r²SCAN single point, with a search for lower electronic states, in the DFT code, 12 runs (252 atoms): 53 to 99 s each on one H200.", "PBEsol single point, with a search for lower electronic states, in the DFT code, 5 runs (252 atoms): 28 to 39 s each on one H200.", "RPBE single point, with a search for lower electronic states, in the DFT code, 4 runs (252 atoms): 35 to 44 s each on one H200.", "RPBE single point, with a search for lower electronic states, in the DFT code (252 atoms): 31 s on one H100."]}